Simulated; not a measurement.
{"formula": "FeCr2O8(NO2)", "space_group": "C2/m", "property": "altermagnetism and spin splitting", "method": {"name": "r²SCAN+U+rVV10 (U = 2.5 eV on Fe and 1 eV on Cr)", "program": "dft", "known_error": "Its classing of a given order agreed with a second analysis for all 137 antiferromagnets in our tests, so it is as sure as the calculated order and structure."}, "notes": ["In the calculated order, spins are opposed in all of the Fe–Fe pairs at 5.06 Å and in none at 5.53 Å. The real crystal's pattern can be another.", "The remaining notes are on the crystal's structure and ground state.", "In our tests on oxides, the gap in r²SCAN with a U missed measured ones by 0.5 eV on average, and was about as often too wide as too narrow.", "r²SCAN+U+rVV10 can choose the wrong magnetic order, or give one to a crystal that really has none."], "structure": {"cell": {"a": 8.475, "b": 5.535, "c": 7.637, "beta": 104.39}, "sites": [["Fe", "2a", 0, 0, 0], ["Cr", "4i", 0.4046, 0, 0.2003], ["N", "2c", 0, 0, 0.5], ["O", "4i", 0.1343, 0, 0.5611], ["O", "4i", 0.2415, 0, 0.0313], ["O", "4i", 0.3497, 0, 0.3843], ["O", "8j", -0.0145, 0.2513, 0.8085]], "relaxed_in": "r²SCAN+U+rVV10 (U = 2.5 eV on Fe and 1 eV on Cr)", "starting_structure": "a calculated one from the Alexandria database"}, "values": {"is_altermagnet": false, "largest_spin_moment_within_a_sphere_μB": 3.99}, "ground_state": {"method": "r²SCAN+U+rVV10", "program": "dft", "energy_above_hull_meV_per_atom": 65, "magnetic_order": "antiferromagnetic"}, "notes_on_the_results": {"notes": ["It isn't an altermagnet, since a translation takes one spin's atoms to the other's, which makes the two spins' bands the same at every k-point. None of the orders that were searched is one."]}}